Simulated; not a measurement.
{"material": "amorphous Nb₀.₉Zr₀.₁O₂.₄₅ on monolayer WSe₂", "family": "amorphous insulators on monolayer channels", "design": {"channel": "WSe2", "host": "Nb", "guest": "Zr", "share": 0.1, "nitrogen": 0}, "what": "one cell of amorphous Nb₀.₉Zr₀.₁O₂.₄₅", "formula": "Nb26Zr3O71", "method": "Quenched from the melt with the learned potential PET-MAD, which also gave the vibrations, and relaxed with its cell in r²SCAN (our DFT code). The gap with vibrations is from one snapshot, so its difference from the gap at rest is noisy. A gap is at Γ. It passes over one filled level for every 20 anions, and up to as many empty ones that are spread over fewer than ten atoms. Our DFT code is version 0.2.0, and VASP is version 6.6.1, in our patched build r10. PET-MAD gives forces in two ways, as the gradient of its energy and by a quicker direct prediction, which needn't agree with it. This cell was quenched with the gradient, and the glasses in the method's own check against measurements with the direct forces. The optical permittivity is from r²SCAN in VASP.", "check_against_measurements": {"summary": "This method failed its check, against 20 barriers for holes by photoemission on MoS₂ and WS₂ of one or more layers. A change of insulator was 1.31 eV off (root mean square), where 0.5 was allowed and predicting no change gives 1.28. The values were 1.0 eV off, and the worst, one each of TiO₂ and ZnO, 2.5 eV. Three changes of channel on silica were 0.95 eV off, against 0.57. Six conduction edges by internal photoemission were from 0.4 eV too low to 1.4 eV too high. These figures are from before hydrogen was tethered to the anions in the melt. The channel's gap, which the barrier for electrons subtracts, is unchecked, as are the density, the permittivity and the bonds.", "properties": {}}, "caveats": ["By our own rule, a cell is partly crystallised if its cations' strongest Bragg peak is over half a perfect crystal's. Glassy ones have 0.15 to 0.4 of it, and some lie between.", "The hybrid's gaps of these glasses can miss those of real films by about 2 eV either way. Silica's is 9.9 eV against a measured 8.9 (Afanas'ev and Stesmans, 2000)."], "quench_ps": 13.8, "partly_crystallised": false, "density_g_cm3": 4.147, "optical_permittivity_zz": 4.433, "gap_ev": {"r2scan": 3.401, "hse06": 4.425, "dielectric_dependent_pbe0": 4.971, "dielectric_dependent_pbe0_with_vibrations": 4.834}, "cations": {"Nb": {"anions_around": 5.538, "median_bond_angstrom": 1.953}, "Zr": {"anions_around": 6.0, "median_bond_angstrom": 2.088}}, "largest_force_left_ev_angstrom": 0.042, "structure_from_learned_potential": {"lattice_angstrom": [[11.756, 0.0, 0.0], [0.0, 11.756, 0.0], [0.0, 0.0, 11.756]], "sites_fractional": [["O", 0.6854, 0.3849, 0.4857], ["O", 0.3235, 0.0429, 0.345], ["O", 0.1535, 0.5254, 0.3822], ["Nb", 0.5632, 0.8456, 0.1547], ["Nb", 0.5899, 0.3538, 0.7026], ["O", 0.0055, 0.4233, 0.1737], ["O", 0.1166, 0.8451, 0.7092], ["Nb", 0.8314, 0.9532, 0.1327], ["O", 0.1226, 0.642, 0.8503], ["O", 0.1759, 0.0063, 0.5067], ["Nb", 0.1648, 0.6787, 0.4061], ["O", 0.7069, 0.4478, 0.1602], ["O", 0.1033, 0.8487, 0.3672], ["Nb", 0.2575, 0.4035, 0.4443], ["O", 0.2004, 0.9296, 0.1788], ["O", 0.831, 0.6651, 0.7859], ["O", 0.7688, 0.0835, 0.6052], ["O", 0.3079, 0.5597, 0.7776], ["O", 0.0058, 0.6853, 0.4492], ["O", 0.9551, 0.993, 0.034], ["Nb", 0.0648, 0.9616, 0.6192], ["Nb", 0.821, 0.5222, 0.7442], ["O", 0.9723, 0.06, 0.7039], ["O", 0.5548, 0.93, 0.0181], ["O", 0.7615, 0.9877, 0.8645], ["O", 0.3376, 0.3967, 0.9455], ["O", 0.1837, 0.0753, 0.7036], ["O", 0.4893, 0.8907, 0.2892], ["Nb", 0.7629, 0.9235, 0.5603], ["O", 0.7572, 0.3083, 0.7318], ["Zr", 0.3084, 0.1141, 0.5846], ["O", 0.6635, 0.503, 0.7358], ["Nb", 0.834, 0.4185, 0.4564], ["O", 0.22, 0.4593, 0.5917], ["Nb", 0.7913, 0.8438, 0.8651], ["Nb", 0.723, 0.2776, 0.1546], ["Nb", 0.351, 0.554, 0.6262], ["O", 0.21, 0.3345, 0.2924], ["O", 0.6362, 0.6962, 0.1746], ["Nb", 0.0631, 0.2957, 0.2627], ["O", 0.2134, 0.2835, 0.8119], ["O", 0.0418, 0.2159, 0.1179], ["Zr", 0.3964, 0.9491, 0.9542], ["Nb", 0.0936, 0.1828, 0.7895], ["Nb", 0.2338, 0.7798, 0.1165], ["Nb", 0.1746, 0.9981, 0.3244], ["O", 0.7824, 0.8119, 0.4402], ["O", 0.8048, 0.5291, 0.3406], ["O", 0.5266, 0.3063, 0.84], ["O", 0.9253, 0.2031, 0.8541], ["O", 0.4559, 0.6845, 0.6545], ["O", 0.4316, 0.0054, 0.5386], ["O", 0.2801, 0.2513, 0.4984], ["O", 0.6817, 0.9413, 0.2025], ["O", 0.2808, 0.6267, 0.0295], ["O", 0.8565, 0.3136, 0.0387], ["O", 0.9178, 0.935, 0.2631], ["Nb", 0.4925, 0.0219, 0.3935], ["Nb", 0.9262, 0.8035, 0.3708], ["O", 0.8456, 0.2555, 0.5249], ["O", 0.5816, 0.2311, 0.6046], ["Zr", 0.6801, 0.1936, 0.4669], ["O", 0.2429, 0.8672, 0.9356], ["O", 0.6102, 0.8706, 0.6026], ["O", 0.4338, 0.9089, 0.7945], ["O", 0.863, 0.5809, 0.0657], ["O", 0.5218, 0.1724, 0.3762], ["O", 0.6536, 0.0155, 0.4386], ["O", 0.8077, 0.1202, 0.1097], ["O", 0.3845, 0.486, 0.4504], ["O", 0.7918, 0.8296, 0.0347], ["O", 0.9568, 0.8387, 0.871], ["O", 0.9009, 0.4542, 0.8632], ["O", 0.8734, 0.7148, 0.2505], ["O", 0.5912, 0.2362, 0.1096], ["O", 0.972, 0.3461, 0.3812], ["O", 0.2378, 0.7078, 0.2584], ["O", 0.3719, 0.121, 0.9551], ["Nb", 0.9461, 0.4502, 0.0243], ["Nb", 0.3715, 0.2512, 0.8651], ["O", 0.4624, 0.4406, 0.6516], ["O", 0.8758, 0.4986, 0.5879], ["O", 0.3949, 0.8245, 0.0909], ["O", 0.0938, 0.7596, 0.047], ["Nb", 0.9496, 0.1512, 0.0083], ["O", 0.7452, 0.2497, 0.3106], ["Nb", 0.7644, 0.5944, 0.196], ["Nb", 0.8654, 0.2041, 0.6795], ["O", 0.2627, 0.6795, 0.5269], ["Nb", 0.2389, 0.5224, 0.9252], ["O", 0.9441, 0.928, 0.5155], ["O", 0.0888, 0.1282, 0.3125], ["O", 0.0104, 0.274, 0.6731], ["O", 0.383, 0.1817, 0.7228], ["Nb", 0.1051, 0.7912, 0.8773], ["O", 0.8133, 0.8611, 0.689], ["O", 0.6362, 0.7722, 0.8285], ["O", 0.1007, 0.4532, 0.9728], ["Nb", 0.5304, 0.8065, 0.7199], ["O", 0.0988, 0.1157, 0.9315]]}, "structure_after_r2scan": {"lattice_angstrom": [[11.944, 0.033, -0.545], [0.033, 10.991, 0.063], [-0.545, 0.063, 11.693]], "sites_fractional": [["O", 0.6939, 0.3983, 0.4188], ["O", 0.3064, 0.0396, 0.3463], ["O", 0.154, 0.4764, 0.388], ["Nb", 0.5622, 0.8627, 0.1461], ["Nb", 0.5807, 0.3214, 0.7287], ["O", 0.0255, 0.4489, 0.1786], ["O", 0.1234, 0.8304, 0.7196], ["Nb", 0.8484, 0.9236, 0.1272], ["O", 0.0906, 0.615, 0.8499], ["O", 0.1903, 0.0016, 0.5263], ["Nb", 0.1644, 0.6481, 0.3919], ["O", 0.7114, 0.4351, 0.161], ["O", 0.1176, 0.8331, 0.3838], ["Nb", 0.297, 0.3638, 0.4514], ["O", 0.1827, 0.9276, 0.1913], ["O", 0.7668, 0.6834, 0.7995], ["O", 0.7902, 0.0843, 0.575], ["O", 0.2841, 0.56, 0.7837], ["O", 0.0035, 0.6542, 0.3989], ["O", 0.971, 0.9747, 0.0405], ["Nb", 0.0767, 0.9587, 0.6291], ["Nb", 0.8014, 0.5439, 0.7371], ["O", 0.9891, 0.0584, 0.7149], ["O", 0.5425, 0.9202, 0.9965], ["O", 0.7972, 0.0356, 0.804], ["O", 0.3562, 0.4015, 0.9776], ["O", 0.194, 0.083, 0.727], ["O", 0.4955, 0.9411, 0.2685], ["Nb", 0.7443, 0.915, 0.5281], ["O", 0.7367, 0.2619, 0.7691], ["Zr", 0.3319, 0.0854, 0.6342], ["O", 0.6629, 0.4717, 0.7096], ["Nb", 0.8381, 0.4427, 0.4584], ["O", 0.2405, 0.4139, 0.5904], ["Nb", 0.7788, 0.8753, 0.8273], ["Nb", 0.7314, 0.2494, 0.1556], ["Nb", 0.342, 0.5431, 0.6439], ["O", 0.2346, 0.3105, 0.2979], ["O", 0.6244, 0.6999, 0.1613], ["Nb", 0.0756, 0.3269, 0.2849], ["O", 0.2279, 0.3026, 0.8267], ["O", 0.0485, 0.2165, 0.1535], ["Zr", 0.3788, 0.9378, 0.9329], ["Nb", 0.1024, 0.1972, 0.8078], ["Nb", 0.2279, 0.7877, 0.1199], ["Nb", 0.1556, 0.0029, 0.343], ["O", 0.791, 0.8247, 0.4074], ["O", 0.8057, 0.5716, 0.3346], ["O", 0.5464, 0.2994, 0.8876], ["O", 0.9392, 0.2084, 0.8732], ["O", 0.4408, 0.6937, 0.6593], ["O", 0.4395, 0.9771, 0.5475], ["O", 0.3437, 0.2071, 0.5084], ["O", 0.6983, 0.9398, 0.1845], ["O", 0.2592, 0.616, 0.0276], ["O", 0.8658, 0.316, 0.0482], ["O", 0.9634, 0.9538, 0.2707], ["Nb", 0.468, 0.0506, 0.3873], ["Nb", 0.9425, 0.813, 0.3641], ["O", 0.8218, 0.2994, 0.5664], ["O", 0.5787, 0.2362, 0.5946], ["Zr", 0.6834, 0.2116, 0.4634], ["O", 0.2247, 0.8622, 0.9394], ["O", 0.6108, 0.8239, 0.554], ["O", 0.396, 0.9372, 0.7585], ["O", 0.8563, 0.5844, 0.0645], ["O", 0.5132, 0.2014, 0.36], ["O", 0.6278, 0.0267, 0.4481], ["O", 0.8253, 0.1068, 0.1028], ["O", 0.4012, 0.4787, 0.4679], ["O", 0.7796, 0.8529, 0.9932], ["O", 0.9416, 0.8301, 0.8504], ["O", 0.8894, 0.4707, 0.8576], ["O", 0.8629, 0.764, 0.2117], ["O", 0.5992, 0.2046, 0.1068], ["O", 0.9529, 0.3635, 0.3825], ["O", 0.2374, 0.6882, 0.2567], ["O", 0.3701, 0.1138, 0.9676], ["Nb", 0.9459, 0.4537, 0.0207], ["Nb", 0.3932, 0.2621, 0.8964], ["O", 0.4572, 0.439, 0.6991], ["O", 0.8588, 0.5499, 0.5884], ["O", 0.3845, 0.8297, 0.0912], ["O", 0.0833, 0.7509, 0.0481], ["Nb", 0.9715, 0.1461, 0.0264], ["O", 0.751, 0.2012, 0.3078], ["Nb", 0.7553, 0.5952, 0.1842], ["Nb", 0.8582, 0.1892, 0.7065], ["O", 0.2475, 0.6582, 0.529], ["Nb", 0.2244, 0.5005, 0.9261], ["O", 0.9665, 0.9107, 0.5132], ["O", 0.0853, 0.1497, 0.3606], ["O", 0.999, 0.2849, 0.7004], ["O", 0.4133, 0.206, 0.7413], ["Nb", 0.0843, 0.7748, 0.8814], ["O", 0.8089, 0.8528, 0.662], ["O", 0.6157, 0.8653, 0.7785], ["O", 0.0943, 0.4183, 0.974], ["Nb", 0.5032, 0.8442, 0.6604], ["O", 0.1166, 0.1253, 0.9555]]}, "run_times": ["r²SCAN and HSE06 on the channel in our DFT code, 2 runs (3 to 12 atoms): 24 to 45 s each on 16 vCPUs (AMD EPYC, Intel Xeon).", "melt and quench of the film with PET-MAD, 16 runs (126 atoms): 1,323 to 2,198 s each on 4 vCPUs (AMD EPYC, Intel Xeon).", "relaxation of the sheet on the film with PET-MAD and D3, 16 runs (162 atoms): 362 to 617 s each on 4 vCPUs (AMD EPYC).", "r²SCAN+rVV10 relaxation of the stack in our DFT code, 16 runs (162 atoms): 83 to 494 s each on 16 vCPUs (AMD EPYC, Intel Xeon).", "melt, quench and vibrations of the glass with PET-MAD, on its energy's gradient, 6 runs (100 atoms): 3,254 to 3,373 s each on 4 vCPUs (AMD EPYC).", "r²SCAN relaxation of the glass in our DFT code, 6 runs (100 atoms): 130 to 1,316 s each on 16 vCPUs (AMD EPYC, Intel Xeon).", "levels of the glass in our DFT code, once with HSE06 and twice with dielectric-dependent PBE0, 6 runs (100 atoms): 239 to 862 s each on 16 vCPUs (AMD EPYC, Intel Xeon)."]}